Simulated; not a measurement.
{"title": "2 P (top layer) → P₂(g) + a dimer vacancy, at the two atoms of one dimer (bare P and bare P) on Si(001)-2×1, with its top layer of P", "sort": "desorption of a group V dimer", "process": "epitaxy on Si from the vapour, or its doping, pretreatment or contamination", "equation": "2 P (top layer) → P₂(g) + a dimer vacancy", "surface": "Si(001)-2×1, with its top layer of P: rows of dimers, eight to a cell. It is clean. The site is the two atoms of one dimer (P and P), which are bare.", "series": [{"series": "desorption of a group V dimer, as the reaction changes (crystal: Si; face: (001)-2×1; cover of the other sites: none; site: the two atoms of one dimer; top layers: one whole layer of the element that leaves)", "what_changes": "the reaction", "here": "2 P (top layer) → P₂(g) + a dimer vacancy, at the two atoms of one dimer (bare P and bare P)"}, {"series": "desorption of a group V dimer, as the crystal changes (reaction: 2 P (top layer) → P₂(g) + a dimer vacancy; face: (001)-2×1; cover of the other sites: none; top layers: one whole layer of the element that leaves; at the two atoms of one dimer (bare P and bare P))", "what_changes": "the crystal", "here": "Si"}, {"series": "desorption of a group V dimer, as the strain changes (reaction: 2 P (top layer) → P₂(g) + a dimer vacancy; crystal: Si; face: (001)-2×1; cover of the other sites: none; top layers: one whole layer of the element that leaves; at the two atoms of one dimer (bare P and bare P))", "what_changes": "the strain", "here": "none"}, {"series": "desorption of a group V dimer, as the top layers change (reaction: 2 P (top layer) → P₂(g) + a dimer vacancy; crystal: Si; face: (001)-2×1; cover of the other sites: none; at the two atoms of one dimer (bare P and bare P))", "what_changes": "the top layers", "here": "one whole layer of the element that leaves"}], "method": {"slab": "The slab has 7 atomic layers, and was built at the bulk's r²SCAN+rVV10 lattice constants. Its lowest two layers are held, as is the underside's ending of H. The top's reconstruction and cover were chosen, and weren't tested against others. For this record DFT relaxed all but the 64 held atoms of the slab's 144 (Si₉₆P₁₆H₃₂), in a periodic cell of 15.37 by 15.37 Å at 90° (2.36 nm²) that is 22.5 Å high.", "dft": "Plane-wave PAW DFT in our DFT code, with a cutoff of 510 eV (around which the plane waves fade out), the single k-point (0.25, 0.25), Gaussian smearing of 0.02 eV and a dipole correction. Each gas is one molecule in a box, at the same cutoff. Structures were converged on r²SCAN+rVV10's own forces, to 0.03 eV/Å unless a doubt says otherwise, by our optimiser, in which a learned potential only chooses the next point. Each energy is then a single point with a search for lower electronic states, magnetic ones included. The values in HSE06-D3(BJ), rev-vdW-DF2 and RPBE are such single points on r²SCAN+rVV10's structures, and not those methods' own minima or saddles. RPBE has no dispersion term, so can put a state that dispersion binds, as it does a large adsorbed molecule, far too high.", "search": "Paths were searched with the potential PET-MAD (PET-MAD-S 1.6, learned from r²SCAN without spin), with D3(BJ) added. From 1 choice of reacting atoms it relaxed 80 poses with the bonds half made, tried to climb from 1 of them to saddles, and drove the bonds from 10 other starts, and found 10 paths, repeats included. One of the lowest paths was then tried in DFT. A lower path, or another reaction altogether, may exist.", "zero_point_terms": "They are harmonic, from the vibrations of 16 atoms at and around the reacting bonds, with all the others held. Each is for r²SCAN+rVV10's own states, and needn't suit a method whose value is between others."}, "known_errors": ["This sort of step hasn't been checked against measurements. Where 17 of our saddles' energies from the gas were set against experiments, mostly for small molecules on silicon and metals, r²SCAN+rVV10 was off by 0.38 eV on average (70% of their mean size), and too low in 16. On the same structures the error was 0.30 eV (55%) in rev-vdW-DF2, 0.28 eV (51%) in RPBE.", "In 94 random steps of this kind, a second search with two to four times the tries found a path more than 0.1 eV lower, or one with no barrier, in 6, where barriers averaged 1.0 eV. Six slower ones hadn't ended, and neither search can find a mechanism that wasn't among its routes.", "On our structures, mostly of non-metals, VASP's single points repeated 133 of r²SCAN+rVV10's barriers to 0.008 eV on average (1% of their mean size), and 159 reaction energies to 0.012 eV (1%). A finer k-mesh moved such values by under 0.01 eV on average (under 1%), and by 0.17 eV at most.", "Energies are electronic ones, extrapolated to no smearing, with no zero-point, thermal or entropy terms and no spin–orbit coupling. They hold for this slab and coverage, and the slab's size wasn't varied for this case."], "doubts": ["The two atoms are the first to leave a perfect layer, and leave a vacancy in it. So these values needn't be those that are measured as a whole layer desorbs.", "Some of these results are doubtful; see the notes after them."], "reacting_bonds": {"site_and_mechanism": "the two atoms leave together", "bonds_to_break": ["P11–Si23", "P11–Si27", "P12–Si28", "P12–Si24"]}, "outcome": "No saddle was found. The atoms were dragged into the product's bonding, and fell out of it when they were let go. So as far as it was followed, the step needs only the rise to the products apart. The rest of the way to the gas wasn't calculated.", "values": [{"quantity": "rise with no saddle", "definition": "The energy of the products apart less that of the surface before the step. r²SCAN+rVV10 found no saddle on the way. The other methods didn't test for one.", "eV": {"r²SCAN+rVV10": 5.81, "HSE06-D3(BJ)": 6.1, "rev-vdW-DF2": 5.73, "RPBE": 5.02}, "agreement": "The slab's 3 methods with dispersion span 0.37 eV, or 6% of r²SCAN+rVV10's value.", "zero_point_term_to_add_eV": {"r²SCAN+rVV10": -0.08}}, {"quantity": "reaction energy", "definition": "The energy of the products apart less that of the surface before the step. It's negative where the step releases energy. The surface after is the lowest of 3 relaxed forms.", "eV": {"r²SCAN+rVV10": 5.81, "HSE06-D3(BJ)": 6.1, "rev-vdW-DF2": 5.73, "RPBE": 5.02}, "agreement": "The slab's 3 methods with dispersion agree on the sign, and span 0.37 eV, or 6% of r²SCAN+rVV10's value. RPBE, without dispersion, has the same sign as r²SCAN+rVV10.", "zero_point_term_to_add_eV": {"r²SCAN+rVV10": -0.08}}], "states": {"about": "All of these are r²SCAN+rVV10's, unless a key names another method. An atom's number is its place in the cell, and a bonded neighbour is any atom within about 1.3 times the sum of the covalent radii, which at a saddle can be a mere contact. Energies count from the surface before the step, with any arriving gas far away. Bader's charges are left out where their basins were doubtful, and on a slab with covalent bonds between like atoms, where their signs can mislead. Löwdin's are on another scale, and are too positive by the electrons that their orbitals miss, as their mean shows. Atoms' moments are Hirshfeld's. A slab's gap and edges are those of the whole thin slab at its k-points, surface states and underside included, so they aren't the material's own. Those points omit Γ, so they can overstate even the slab's gap, and serve only to compare states. Where a molecule has no bound empty level, its LUMO is a state of its box. The dipole is the whole cell's, and is positive where its positive end is on top.", "in_order": [{"state": "the surface before the step", "is": "a minimum", "energy_eV": 0.0, "lengths_Å": {"P11–Si23": 2.37, "P11–Si27": 2.37, "P12–Si28": 2.37, "P12–Si24": 2.37}, "bonded_neighbours_Å": {"P11": "P12 2.30, Si23 2.37, Si27 2.37", "P12": "P11 2.30, Si24 2.37, Si28 2.37", "Si23": "Si39 2.31, Si38 2.42, P11 2.37, P7 2.37", "Si24": "Si39 2.31, Si40 2.42, P12 2.37, P8 2.37", "Si27": "Si43 2.31, Si42 2.42, P15 2.37, P11 2.37", "Si28": "Si43 2.31, Si44 2.42, P12 2.37, P16 2.37"}, "loewdin_charges_e": {"P11": -0.09, "P12": -0.09, "Si23": 0.22, "Si24": 0.22, "Si27": 0.22, "Si28": 0.22, "mean of all atoms": 0.04}, "gap_eV": {"r²SCAN+rVV10": 1.27, "HSE06-D3(BJ)": 1.72}, "band_edges_from_the_vacuum_eV": {"r²SCAN+rVV10": {"highest_filled": -5.86, "lowest_empty": -4.59}, "HSE06-D3(BJ)": {"highest_filled": -6.12, "lowest_empty": -4.4}}, "dipole_e_Å": -1.1}, {"state": "the path's start", "is": "a minimum", "energy_eV": 0.0, "lengths_Å": {"P11–Si23": 2.37, "P11–Si27": 2.37, "P12–Si28": 2.37, "P12–Si24": 2.37}}, {"state": "the path's end", "is": "no minimum, but the point to which the atoms were dragged", "energy_eV": 5.41, "lengths_Å": {"P11–Si23": 4.02, "P11–Si27": 4.03, "P12–Si28": 4.03, "P12–Si24": 4.04}}, {"state": "the surface after the step", "is": "a minimum", "bonded_neighbours_Å": {"Si23": "P7 2.30, Si39 2.32, Si38 2.38", "Si24": "P8 2.30, Si39 2.32, Si40 2.38", "Si27": "P15 2.30, Si43 2.32, Si42 2.38", "Si28": "P16 2.30, Si43 2.32, Si44 2.38"}, "loewdin_charges_e": {"Si23": 0.09, "Si24": 0.09, "Si27": 0.09, "Si28": 0.09, "mean of all atoms": 0.04}, "moments_muB": {"cell": 0.0, "Si27": 0.54, "Si28": 0.54, "Si23": -0.54, "Si24": -0.54}, "gap_eV": {"r²SCAN+rVV10": 1.07, "HSE06-D3(BJ)": 1.39}, "band_edges_from_the_vacuum_eV": {"r²SCAN+rVV10": {"highest_filled": -5.63, "lowest_empty": -4.56}, "HSE06-D3(BJ)": {"highest_filled": -5.83, "lowest_empty": -4.44}}, "dipole_e_Å": -0.98}, {"state": "the leaving gas", "is": "a molecule of P₂", "bonded_neighbours_Å": {"P11": "P12 1.89", "P12": "P11 1.89"}, "loewdin_charges_e": {"P11": 0.09, "P12": 0.09, "mean of all atoms": 0.09}, "homo_lumo_gap_eV": {"r²SCAN+rVV10": 4.07, "HSE06-D3(BJ)": 4.73}}]}, "structures": {"about": "Positions in Å of the reacting groups and the atoms that hold them, with the vacuum along +z. The slab is periodic in its plane, so two bonded atoms may be printed a cell apart. The minima and saddles are r²SCAN+rVV10's.", "the path's start": "P7 8.46 3.84 15.01; P8 10.76 3.84 15.02; P11 8.46 7.69 15.01; P12 10.76 7.69 15.02; P15 8.46 11.53 15.01; P16 10.76 11.53 15.02; Si23 7.90 5.77 13.74; Si24 11.32 5.77 13.74; Si27 7.90 9.61 13.74; Si28 11.32 9.61 13.74; Si38 5.77 5.77 12.61; Si39 9.61 5.77 12.18; Si40 13.45 5.77 12.61; Si42 5.77 9.61 12.61; Si43 9.61 9.61 12.18; Si44 13.45 9.61 12.61", "the surface after the step": "P7 8.45 3.69 15.02; P8 10.77 3.69 15.01; P15 8.45 11.68 15.01; P16 10.77 11.68 15.01; Si23 7.81 5.50 13.75; Si24 11.41 5.50 13.75; Si27 7.81 9.87 13.75; Si28 11.41 9.87 13.75; Si38 5.74 5.71 12.59; Si39 9.61 5.79 12.32; Si40 13.48 5.71 12.59; Si42 5.73 9.66 12.59; Si43 9.61 9.58 12.32; Si44 13.48 9.66 12.59"}, "notes_on_the_results": {"doubts": ["The program warned of the electronic state or energy of the path's end (changed order)."]}, "run_times": ["relaxations with the learned potential PET-MAD and D3(BJ) (144 atoms): 36 s on 8 vCPUs (Intel Xeon).", "r²SCAN+rVV10 relaxation in our DFT code, with the learned potential PET-MAD choosing the steps, 6 runs (142 to 144 atoms): 29 to 244 s each on 16 vCPUs (AMD EPYC).", "r²SCAN+rVV10 single point in our DFT code, with a search for lower electronic states, 9 runs (142 to 144 atoms): 95 to 297 s each on 16 vCPUs (AMD EPYC).", "search for the step's paths with the learned potential PET-MAD and D3(BJ) (144 atoms): 635 s on 16 vCPUs (AMD EPYC).", "r²SCAN+rVV10 search for saddles and their ends in our DFT code, with the learned potential PET-MAD choosing the steps (144 atoms): 1,802 s on 16 vCPUs (AMD EPYC).", "r²SCAN+rVV10 relaxation of a molecule in our DFT code, with the learned potential PET-MAD choosing the steps (2 atoms): 10 s on 8 vCPUs (AMD EPYC).", "r²SCAN+rVV10 single point of a molecule in our DFT code, with a search for lower electronic states (2 atoms): 19 s on 8 vCPUs (AMD EPYC).", "rev-vdW-DF2 single point of a molecule in our DFT code, with a search for lower electronic states (2 atoms): 12 s on 8 vCPUs (AMD EPYC).", "RPBE single point of a molecule in our DFT code, with a search for lower electronic states (2 atoms): 7 s on 8 vCPUs (AMD EPYC).", "HSE06-D3(BJ) single point of a molecule in our DFT code, with a search for lower electronic states (2 atoms): 10 s on 8 vCPUs (AMD EPYC).", "rev-vdW-DF2 single point in our DFT code, with a search for lower electronic states, 2 runs (142 to 144 atoms): 52 to 151 s each on 16 vCPUs (AMD EPYC).", "RPBE single point in our DFT code, with a search for lower electronic states, 2 runs (142 to 144 atoms): 38 to 103 s each on 16 vCPUs (AMD EPYC).", "HSE06-D3(BJ) single point in our DFT code, with a search for lower electronic states (144 atoms): 22 s on one H100.", "HSE06-D3(BJ) single point in our DFT code, with a search for lower electronic states (142 atoms): 19 s on one H200.", "r²SCAN+rVV10 force constants by finite differences in our DFT code, 2 runs (142 to 144 atoms): 722 to 2,414 s each on 16 vCPUs (AMD EPYC).", "r²SCAN+rVV10 force constants by finite differences in our DFT code (2 atoms): 21 s on 8 vCPUs (AMD EPYC)."]}